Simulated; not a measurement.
{"formula": "LaPt", "space_group": "Cmcm", "property": "relaxed structure and ground state", "method": {"name": "rVV10", "program": "VASP 6.6.1", "in_general": "The crystal is relaxed with density functional theory in VASP, a plane-wave PAW code, using rVV10, a nonlocal van der Waals functional, with spin. DFT starts from a learned potential's guess (PET-MAD or PET-OMat) where that lies near the starting structure, and from the starting structure too where the guess goes far. A few collinear magnetic orders are tried wherever a moment survives, and the relaxation keeps the starting symmetry unless such an order lowers it. All this is at 0 K, for perfectly ordered crystals, without zero-point energy, spin–orbit coupling or a Hubbard U. VASP gives the energies, forces and stresses, and our own optimiser moves the atoms and the cell, with the stress corrected for the finite cutoff."}, "values": {"volume_Å3_per_atom": 26.34, "density_g_per_cm3": 10.53, "formation_energy_eV_per_atom": -1.21, "band_gap_eV": 0.0, "magnetic_order": "none"}, "structure": {"cell": {"a": 4.024, "b": 11.309, "c": 4.631}, "sites": [["La", "4c", 0, 0.1348, 0.25], ["Pt", "4c", 0, 0.4057, 0.25]], "relaxed_in": "rVV10", "starting_structure": "a calculated one from the Materials Project", "before_relaxation": {"space_group": "Cmcm", "cell": {"a": 3.985, "b": 11.166, "c": 4.546}, "sites": [["La", "4c", 0, 0.1356, 0.25], ["Pt", "4c", 0, 0.4088, 0.25]]}}, "notes_on_the_results": {"notes": ["Relaxed LaPt: space group Cmcm, 4 atoms in the primitive cell, 26.34 Å³ per atom, 10.53 g/cm³", "Neighbours: La has 7 Pt (1 at 3.06, 4 at 3.10 and 2 at 3.28 Å) and 8 La (2 at 3.83 and 6 at 4.02 Å). Pt has 7 La (1 at 3.06, 4 at 3.10 and 2 at 3.28 Å) and 2 Pt at 3.15 Å.", "Formation energy: −1.210 eV per atom, from double hcp La (space group P6_3/mmc) and fcc Pt (space group Fm-3m).", "Magnetism: no moments. No lower state came from starting with parallel or opposed spins.", "Band gap (rVV10): none, so it is a metal. The density of states at the Fermi level, averaged over about 0.1 eV, is 0.76 per eV per atom."]}, "run_times": {"this_calculation": ["VASP, rVV10 single point, 9 runs (light settings): from 35 s (4 atoms, 48 k-points, spin-polarised) to 2.3 min (8 atoms, 120 k-points, spin-polarised) on 16 vCPUs, summing to 10 min.", "The learned potential PET-OMat, finite-difference Hessian to precondition DFT's relaxation, 2 runs (4 atoms): 8 to 9 s each on 4 vCPUs (Intel Xeon).", "VASP, rVV10 relaxation, 2 runs (4 atoms): 3.4 min (200 k-points, 6 steps) and 6.1 min (1,050 k-points, 5 steps) on 16 vCPUs (AMD EPYC).", "VASP, rVV10 single point with band energies (4 atoms, 420 k-points, bands at 214 k-points): 1.8 min on 16 vCPUs (AMD EPYC).", "Together these used 5.7 vCPU-hours."]}}